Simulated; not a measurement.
{"formula": "K2WCl6", "space_group": "C2/m", "property": "electric field gradients and quadrupole couplings", "method": {"name": "r²SCAN+U+rVV10 (U = 3 eV on W)", "program": "dft", "known_error": "In our tests on 74 crystals, none a known magnet or with a U, 83 quadrupole couplings lay typically 10% from the measured ones, but small ones can be far off, and in four salts with nearly degenerate d orbitals Fe's Mössbauer splittings were mostly 1.6 to 3 times too large."}, "notes": ["The gradients are for atoms at rest. Vzz is the tensor's principal value of largest size. A coupling is the size of eQVzz/h, for the isotope's tabulated quadrupole moment Q (Stone, IAEA, INDC(NDS)-0833, 2021). A site's number counts its element's sites in the structure's order.", "Spin–orbit coupling is left out, which can move the gradients at and beside W. In our tests it moved some heavy elements' by next to nothing, and Bi's in Bi₂Se₃ by over half.", "We haven't compared a gradient at W with measurement, so the known error doesn't cover it.", "The gradients are those of the magnetic state, whose order, uneven filling of the orbitals or slight distortion can give a site a gradient or an asymmetry that the structure's symmetry forbids. Where it makes a site's atoms differ, the largest is given. An NQR line leaves out the hyperfine field of that order, which would split it.", "The remaining notes are on the crystal's structure and ground state.", "The magnetic orders were compared without spin–orbit coupling, which is strong on W, and can change which is lowest.", "r²SCAN+U+rVV10 can choose the wrong magnetic order, or give one to a crystal that really has none.", "With a U, an order of the d orbitals can distort a crystal far more than it really does."], "caution": "Some of these results are doubtful; see the notes after them.", "structure": {"cell": {"a": 11.805, "b": 6.932, "c": 7.177, "beta": 126.92}, "sites": [["K", "4i", 0.2476, 0, 0.7411], ["W", "2a", 0, 0, 0], ["Cl", "4i", 0.2487, 0, 0.299], ["Cl", "8j", 0.029, 0.2426, 0.7924]], "relaxed_in": "r²SCAN+U+rVV10 (U = 3 eV on W)", "starting_structure": "a calculated one from the Materials Project"}, "values": {"sites": {"K": {"Vzz_1e21_V_per_m2": -0.32, "asymmetry": 0.63, "isotope": "39K", "quadrupole_coupling_size_MHz": 0.464, "highest_NQR_line_MHz": 0.246}, "W": {"Vzz_1e21_V_per_m2": -27.0, "asymmetry": 0.83}, "Cl1": {"Vzz_1e21_V_per_m2": 10.9, "asymmetry": 0.41, "Vzz_axis": "towards a neighbouring W", "isotope": "35Cl", "quadrupole_coupling_size_MHz": 21.5, "highest_NQR_line_MHz": 11.0}, "Cl2": {"Vzz_1e21_V_per_m2": 11.3, "asymmetry": 0.17, "Vzz_axis": "towards a neighbouring W", "isotope": "35Cl", "quadrupole_coupling_size_MHz": 22.3, "highest_NQR_line_MHz": 11.2}}}, "ground_state": {"method": "r²SCAN+U+rVV10", "program": "dft", "energy_above_hull_meV_per_atom": 0, "magnetic_order": "antiferromagnetic"}, "notes_on_the_results": {"notes": ["By Löwdin's projections, Cl1's p orbital along the axis of Vzz holds 1.69 electrons, and the two across it 1.90 each on average; Cl2's p orbital along the axis of Vzz holds 1.69 electrons, and the two across it 1.91 each on average. These counts move charge from anions to cations, so they compare only between sites with like neighbours, and to about 0.03 electron. In our tests such counts followed large changes of a gradient, but not always those of about 10%.", "Where the asymmetry is near 1, Vzz's sign and axis say little.", "The remaining notes are on the crystal's structure and ground state.", "The crystal's relaxation began in space group Fm-3m with 9 atoms in the primitive cell, and didn't keep that symmetry.", "The electrons with a U may settle in several states, and this is the lowest that a search found in this cell.", "The gap in r²SCAN+U+rVV10 may be too narrow, but a U on Mo or W can also open a gap in a crystal that is really a metal."]}, "run_times": {"this_property": ["r²SCAN+U+rVV10 single point with electric field gradients (18 atoms, 96 k-points, spin-polarised): 32 s on 16 vCPUs (AMD EPYC).", "r²SCAN+U+rVV10 single point (18 atoms, 96 k-points, spin-polarised): 38 s on 16 vCPUs (AMD EPYC).", "Together these used 19 vCPU-minutes."]}}